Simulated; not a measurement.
{"formula": "MgCd2Se2S", "space_group": "Cmc2_1", "property": "point defect", "of": {"defect": "Pm on Cd's site"}, "method": {"name": "r²SCAN+rVV10 supercell at one k-point, searched from several starting structures in PBEsol, corrected for its size, and set against HSE06's band edges, with the 4f electrons of Pm held in the core, as many as Pm³⁺ has", "program": "VASP 6.6.1, with our DFT code for the band edges and the permittivity, and pydefect 0.10.1 for the correction", "known_error": "This sort of defect wasn't checked systematically, but donors' levels deeper than 0.1 eV were 0.4 eV from measured ones on average, and anion vacancies' 0.6 eV; any level at which the 4f shell of Pm gains or loses an electron is missing, and so is any charge that needs one; formation energies were 0.5 eV off for Schottky and Frenkel pairs, nearly all in halides, and a like calculation of neutral oxygen vacancies was 0.8 eV off."}, "notes": ["Charges from +1 to −1 were calculated, in a supercell of 48 atoms whose images lie 10.0 Å apart. There, at one mean-value k-point, away from Γ, VASP relaxed eleven defect structures with PBEsol, and then, with r²SCAN+rVV10, the best at each charge that the defect held. A relaxation stops, often at its first step in the second functional, once it is predicted to gain under 4 meV more in the first or 8 meV in the second, and that gain is counted. One that runs out of steps may have up to 50 meV left. The size correction (after Kumagai and Oba) uses a static permittivity of 8.1 to 8.7 by axis.", "The remaining notes are on the crystal's structure and ground state.", "The gap in r²SCAN+rVV10 is typically 20 to 30% too narrow, by our tests."], "caution": "Some of these results are doubtful; see the notes after them.", "values": {"host_band_gap_eV": 2.46, "stable_charges": [1, 0], "transition_levels": [{"charges": "+1/0", "above_valence_band_eV": 2.43, "below_conduction_band_eV": 0.04, "kind": "shallow donor"}], "formation_energy_with_fermi_level_at_valence_band_top_eV": {"+1": -0.76, "0": 1.67, "-1": 4.85}, "formation_energy_with_fermi_level_in_mid_gap_eV": 0.47, "growth_for_these_energies": {"favours_the_defect": "most", "chemical_potentials_from_elements_at_0_K_eV": {"Pm": -3.4, "Cd": 0.0}, "in_equilibrium_with": ["the phases into which the crystal would decompose, in its place", "elemental Cd", "solid CdSe from the Materials Project", "solid Pm₂Se₃ from the Materials Project"]}}, "structure": {"cell": {"a": 12.679, "b": 7.286, "c": 6.844}, "sites": [["Mg", "4a", 0, 0.153, 0], ["Cd", "8b", 0.1608, 0.3266, 0.4818], ["Se", "8b", 0.1607, 0.327, 0.869], ["S", "4a", 0, 0.1538, 0.3571]], "relaxed_in": "r²SCAN+rVV10", "starting_structure": "a calculated one from the Alexandria database"}, "ground_state": {"method": "r²SCAN+rVV10", "program": "our DFT code", "energy_above_hull_meV_per_atom": 42, "magnetic_order": "none"}, "notes_on_the_results": {"notes": ["Aligned by the mean electrostatic potential, HSE06's valence-band top lies 0.32 eV below r²SCAN+rVV10's, and its conduction-band bottom 0.19 eV above r²SCAN+rVV10's, whose gap is 1.95 eV with the supercell's settings. Unless it is said below, a deep level stays put while those edges move, so its depth changes by that edge's shift.", "The level (+1/0) is shallow: no deeper state of its electron was found by a search that began in PBEsol, and a hydrogen-like model with a calculated band mass of 0.18 free-electron masses binds it by roughly 0.036 eV. No negative state was found to be stable in the gap (though the crossing (+1/−1) lies only 0.34 eV inside the conduction band).", "At a charge of +1, it has 1 S at 2.68 Å and 3 Se at 2.78 to 2.83 Å, where Cd had 1 S at 2.54 Å and 3 Se at 2.64 Å.", "At a charge of −1 it or the atoms near it can rearrange, but the best such structure that was found misses being stable by 0.72 eV where it comes nearest: it has 1 S at 2.75 Å and 4 Se at 2.78 to 2.94 Å, where Cd had 1 S at 2.54 Å and 3 Se at 2.64 Å, and lies 0.5 Å off the site, and one Se atom has moved 1.2 Å towards the defect's site.", "These energies put the crystal 42 meV per atom above its competing phases of other formulas, so it is taken as level with them, which narrows the chemical potentials' range or fixes them.", "The 4f electrons of Pm are held in the core, so any band edge, level or trapping that they would bring is left out. At a charge of −1 the extra electrons spread widely from each of the search's usual starting structures that settled in PBEsol, whose conduction band lies too low. So four distorted starting structures were relaxed again at a k-point where that band lies 1.02 eV higher. The lowest structure that kept those electrons localised was relaxed in r²SCAN+rVV10 at the usual k-point, and kept them there too.", "With the Fermi level less than 0.76 eV above the valence-band top its energy is below zero, so it would form until it had pushed the Fermi level back.", "Only the nearest neighbours are listed, so longer bonds may be left out. HSE06 often makes so wide a gap too narrow, by a few tenths of an eV or, in the widest, by over 2 eV, so levels may lie further from one edge or both than is given, and one just inside the true gap may be missed. The edges' error also passes into the formation energies of charged states, and of those with a shallow or localised carrier."]}, "run_times": {"this_property": ["Our DFT code, r²SCAN single point, 2 runs (12 atoms): 14 s (36 k-points) and 30 s (120 k-points) on 4 vCPUs (AMD EPYC).", "Our DFT code, r²SCAN single point with band energies, 2 runs (12 atoms, 36 k-points): 13 s (bands at 4 k-points) and 38 s (bands at 55 k-points) on 4 vCPUs (AMD EPYC).", "Our DFT code, HSE06 single point with band energies (12 atoms, 36 k-points, bands at 1 k-point): 86 s on 16 vCPUs (AMD EPYC).", "Our DFT code, r²SCAN single point with band energies (12 atoms, 64 k-points, bands at 4 k-points): 12 s on 4 vCPUs (AMD EPYC 9R45).", "Our DFT code, r²SCAN DFPT Γ-point phonons, permittivity and Born charges with their ground state (12 atoms, 60 k-points, 5×5×5 k-mesh for the density and further k-points of its own for the field's response): 7.2 min on 4 vCPUs (Intel Xeon 6975P-C).", "pydefect, finite-size charge corrections, 11 runs: 2 to 3 s each on 4 vCPUs (AMD EPYC), summing to 32 s.", "Its runs, timed or not, include those on the perfect crystal, and any on an element, but not those behind its hull of competing phases."]}}